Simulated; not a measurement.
{"series": "The ions of MoClₙ(NCMe), in the gas", "what_changes": "the number of Cl ligands, n", "about": "These values are gathered from the members' own records, and the series may have further members that aren't given here. A pair of members is compared in the methods that have both. The methods disagree on it if two put it in opposite orders, each by more than any stated margin, and it's otherwise too close to tell if one is within that margin. Signs are counted likewise. A percentage is null where the mean size is within the margin. Agreement between methods doesn't show that they're right.", "quantities": [{"quantity": "the vertical ionisation energy, in eV", "methods_and_checks": ["Single points in PySCF, in a triple-zeta basis with diffuse functions (quadruple zeta for CCSD(T)), on ωB97X-D3(BJ) structures, with a shared spin–orbit shift and, unless the value is vertical, zero-point energy. A member may never have been made. The check that follows covers only the members that are marked as within it. On 24 measured vertical ionisation energies of transition metals' compounds (d⁰ and d¹⁰ halides and oxides, metallocenes and two carbonyls), ωB97M-V is off by a mean of 0.22 eV (2.3%), which passes the limit of 5% that was set beforehand, as do its trends."], "members": [{"member": "Mo(NCMe)", "note": "Mo(NCMe) has 1 further Mo–C contact at a bonding distance (2.03 Å). In r²SCAN-D4, Mo(NCMe)⁺ at the neutral's structure slid away from the electronic state that it started in.", "ωB97M-V": 6.96, "PBE0-D3(BJ)": 7.17, "r²SCAN-D4": 7.23, "B2GP-PLYP-D3(BJ)": 7.12, "CCSD(T)": 7.15}, {"member": "MoCl(NCMe)", "note": "The quartet of MoCl(NCMe) lies too close to its sextet to be sure of its spin.", "ωB97M-V": 6.93, "PBE0-D3(BJ)": 7.16, "r²SCAN-D4": 7.37, "B2GP-PLYP-D3(BJ)": 7.06, "CCSD(T)": 7.17}, {"member": "MoCl2(NCMe)", "note": "MoCl2(NCMe) has 1 further Mo–C contact at a bonding distance (1.98 Å).", "ωB97M-V": 8.49, "PBE0-D3(BJ)": 8.46, "r²SCAN-D4": 8.26, "B2GP-PLYP-D3(BJ)": 8.4, "CCSD(T)": 8.47}, {"member": "MoCl3(NCMe)", "note": "MoCl3(NCMe) has 1 further Mo–C contact at a bonding distance (1.99 Å). The methods disagree on the spin of MoCl3(NCMe): the quartet is lower in ωB97M-V, by up to 0.03 eV. The relaxed MoCl3(NCMe) is taken as the doublet in every method.", "ωB97M-V": 8.45, "PBE0-D3(BJ)": 8.29, "r²SCAN-D4": 8.05, "B2GP-PLYP-D3(BJ)": 8.08, "CCSD(T)": 8.26}, {"member": "MoCl4(NCMe)", "ωB97M-V": 8.37, "PBE0-D3(BJ)": 8.16, "r²SCAN-D4": 7.88, "B2GP-PLYP-D3(BJ)": 7.94}], "agreement": {"margin": 0.05, "all methods": {"on_each_member's_sign": {"agree": 5, "disagree": 0}, "on_each_pair's_order": {"agree": 8, "disagree": 1, "too_close_to_tell": 1}}, "PBE0-D3(BJ) against ωB97M-V": {"on_each_member's_sign": {"agree": 5, "disagree": 0}, "on_each_pair's_order": {"agree": 8, "disagree": 0, "too_close_to_tell": 2}, "mean_difference": 0.008, "mean_absolute_difference_as_percent_of_the_mean_size": 2.1, "mean_absolute_difference_in_changes_between_members_as_percent_of_their_mean_size": 27.1}, "r²SCAN-D4 against ωB97M-V": {"on_each_member's_sign": {"agree": 5, "disagree": 0}, "on_each_pair's_order": {"agree": 8, "disagree": 0, "too_close_to_tell": 2}, "mean_difference": -0.082, "mean_absolute_difference_as_percent_of_the_mean_size": 4.7, "mean_absolute_difference_in_changes_between_members_as_percent_of_their_mean_size": 54.9}, "B2GP-PLYP-D3(BJ) against ωB97M-V": {"on_each_member's_sign": {"agree": 5, "disagree": 0}, "on_each_pair's_order": {"agree": 8, "disagree": 0, "too_close_to_tell": 2}, "mean_difference": -0.12, "mean_absolute_difference_as_percent_of_the_mean_size": 3.0, "mean_absolute_difference_in_changes_between_members_as_percent_of_their_mean_size": 36.4}, "CCSD(T) against ωB97M-V": {"on_each_member's_sign": {"agree": 4, "disagree": 0}, "on_each_pair's_order": {"agree": 4, "disagree": 0, "too_close_to_tell": 2}, "mean_difference": 0.055, "mean_absolute_difference_as_percent_of_the_mean_size": 2.1, "mean_absolute_difference_in_changes_between_members_as_percent_of_their_mean_size": 24.3}}}, {"quantity": "the adiabatic ionisation energy, in eV", "methods_and_checks": ["Single points in PySCF, in a triple-zeta basis with diffuse functions (quadruple zeta for CCSD(T)), on ωB97X-D3(BJ) structures, with a shared spin–orbit shift and, unless the value is vertical, zero-point energy. A member may never have been made. Each ion has the lowest form that any start reached. Other isomers weren't searched for, and may lie lower. The check that follows covers only the members that are marked as within it. On 23 measured adiabatic ionisation energies of transition metals' compounds (small oxides, carbonyls, Cp compounds and three monofluorides), ωB97M-V is off by a mean of 0.22 eV (2.9%), which passes the limit of 5% that was set beforehand, as do its trends."], "members": [{"member": "Mo(NCMe)", "note": "Mo(NCMe) has 1 further Mo–C contact at a bonding distance (2.03 Å). Mo(NCMe)⁺ has 1 stretched or broken Mo–C bond (3.28 Å). So this value isn't comparable with an intact ion's.", "ωB97M-V": 5.4, "PBE0-D3(BJ)": 5.65, "r²SCAN-D4": 5.8, "B2GP-PLYP-D3(BJ)": 5.51, "CCSD(T)": 5.59}, {"member": "MoCl(NCMe)", "note": "The quartet of MoCl(NCMe) lies too close to its sextet to be sure of its spin.", "ωB97M-V": 6.67, "PBE0-D3(BJ)": 6.82, "r²SCAN-D4": 6.88, "B2GP-PLYP-D3(BJ)": 6.74, "CCSD(T)": 6.86}, {"member": "MoCl2(NCMe)", "note": "MoCl2(NCMe) has 1 further Mo–C contact at a bonding distance (1.98 Å). MoCl2(NCMe)⁺ has 1 stretched or broken Mo–C bond (3.23 Å). So this value isn't comparable with an intact ion's.", "ωB97M-V": 7.39, "PBE0-D3(BJ)": 7.49, "r²SCAN-D4": 7.55, "B2GP-PLYP-D3(BJ)": 7.54, "CCSD(T)": 7.57}, {"member": "MoCl3(NCMe)", "note": "MoCl3(NCMe) has 1 further Mo–C contact at a bonding distance (1.99 Å). The methods disagree on the spin of MoCl3(NCMe): the quartet is lower in ωB97M-V, by up to 0.03 eV. The relaxed MoCl3(NCMe) is taken as the doublet in every method.", "ωB97M-V": 7.0, "PBE0-D3(BJ)": 7.05, "r²SCAN-D4": 7.05, "B2GP-PLYP-D3(BJ)": 7.11, "CCSD(T)": 7.17}, {"member": "MoCl4(NCMe)", "ωB97M-V": 8.24, "PBE0-D3(BJ)": 8.02, "r²SCAN-D4": 7.83, "B2GP-PLYP-D3(BJ)": 7.87}], "agreement": {"margin": 0.05, "all methods": {"on_each_member's_sign": {"agree": 5, "disagree": 0}, "on_each_pair's_order": {"agree": 10, "disagree": 0}}, "PBE0-D3(BJ) against ωB97M-V": {"on_each_member's_sign": {"agree": 5, "disagree": 0}, "on_each_pair's_order": {"agree": 10, "disagree": 0}, "mean_difference": 0.066, "mean_absolute_difference_as_percent_of_the_mean_size": 2.2, "mean_absolute_difference_in_changes_between_members_as_percent_of_their_mean_size": 16.3}, "r²SCAN-D4 against ωB97M-V": {"on_each_member's_sign": {"agree": 5, "disagree": 0}, "on_each_pair's_order": {"agree": 10, "disagree": 0}, "mean_difference": 0.082, "mean_absolute_difference_as_percent_of_the_mean_size": 3.5, "mean_absolute_difference_in_changes_between_members_as_percent_of_their_mean_size": 27.8}, "B2GP-PLYP-D3(BJ) against ωB97M-V": {"on_each_member's_sign": {"agree": 5, "disagree": 0}, "on_each_pair's_order": {"agree": 10, "disagree": 0}, "mean_difference": 0.014, "mean_absolute_difference_as_percent_of_the_mean_size": 2.3, "mean_absolute_difference_in_changes_between_members_as_percent_of_their_mean_size": 16.9}, "CCSD(T) against ωB97M-V": {"on_each_member's_sign": {"agree": 4, "disagree": 0}, "on_each_pair's_order": {"agree": 6, "disagree": 0}, "mean_difference": 0.183, "mean_absolute_difference_as_percent_of_the_mean_size": 2.8, "mean_absolute_difference_in_changes_between_members_as_percent_of_their_mean_size": 1.1}}}, {"quantity": "the adiabatic electron affinity, in eV", "methods_and_checks": ["Single points in PySCF, in a triple-zeta basis with diffuse functions (quadruple zeta for CCSD(T)), on ωB97X-D3(BJ) structures, with a shared spin–orbit shift and, unless the value is vertical, zero-point energy. A member may never have been made. Each ion has the lowest form that any start reached. Other isomers weren't searched for, and may lie lower. The check that follows covers only the members that are marked as within it. On 36 measured adiabatic electron affinities of transition metals' compounds (mostly oxides and carbonyls, with only two halides), ωB97M-V is off by a mean of 0.20 eV (9.8%), which passes the limit of 12% that was set beforehand, as do its trends."], "members": [{"member": "Mo(NCMe)", "note": "Mo(NCMe) has 1 further Mo–C contact at a bonding distance (2.03 Å). Mo(NCMe)⁻ has 1 stretched or broken Mo–N bond (3.40 Å), 1 stretched or broken C–C bond (4.50 Å) and 1 new Mo–C contact at a bonding distance (2.27 Å). So this value isn't comparable with an intact ion's. That form came from a start with a ligand already split, which anions with most other ligands didn't have.", "ωB97M-V": 2.38, "PBE0-D3(BJ)": 2.09, "r²SCAN-D4": 2.06, "B2GP-PLYP-D3(BJ)": 2.3, "CCSD(T)": 2.42}, {"member": "MoCl(NCMe)", "note": "MoCl(NCMe)⁻ has 1 stretched or broken Mo–N bond (3.32 Å), 1 stretched or broken C–C bond (3.10 Å) and 2 new Mo–C contacts at a bonding distance (2.14, 2.16 Å). So this value isn't comparable with an intact ion's. That form came from a start with a ligand already split, which anions with most other ligands didn't have. The quartet of MoCl(NCMe) lies too close to its sextet to be sure of its spin.", "ωB97M-V": 2.54, "PBE0-D3(BJ)": 2.28, "r²SCAN-D4": 2.33, "B2GP-PLYP-D3(BJ)": 2.47, "CCSD(T)": 2.55}, {"member": "MoCl2(NCMe)", "note": "MoCl2(NCMe) has 1 further Mo–C contact at a bonding distance (1.98 Å). MoCl2(NCMe)⁻ has 1 stretched or broken Mo–N bond (3.24 Å), 1 stretched or broken C–C bond (3.23 Å) and 1 new Mo–C contact at a bonding distance (2.10 Å). So this value isn't comparable with an intact ion's. That form came from a start with a ligand already split, which anions with most other ligands didn't have.", "ωB97M-V": 2.46, "PBE0-D3(BJ)": 2.16, "r²SCAN-D4": 2.2, "B2GP-PLYP-D3(BJ)": 2.25, "CCSD(T)": 2.39}, {"member": "MoCl3(NCMe)", "note": "MoCl3(NCMe) has 1 further Mo–C contact at a bonding distance (1.99 Å). MoCl3(NCMe)⁻ has 1 stretched or broken Mo–N bond (3.30 Å), 1 stretched or broken C–C bond (2.86 Å) and 1 new Mo–C contact at a bonding distance (2.08 Å). So this value isn't comparable with an intact ion's. That form came from a start with a ligand already split, which anions with most other ligands didn't have. The methods disagree on the spin of MoCl3(NCMe): the quartet is lower in ωB97M-V, by up to 0.03 eV. The relaxed MoCl3(NCMe) is taken as the doublet in every method.", "ωB97M-V": 2.77, "PBE0-D3(BJ)": 2.43, "r²SCAN-D4": 2.43, "B2GP-PLYP-D3(BJ)": 2.54, "CCSD(T)": 2.71}, {"member": "MoCl4(NCMe)", "ωB97M-V": 2.57, "PBE0-D3(BJ)": 2.38, "r²SCAN-D4": 2.26, "B2GP-PLYP-D3(BJ)": 2.33}], "agreement": {"margin": 0.05, "all methods": {"on_each_member's_sign": {"agree": 5, "disagree": 0}, "on_each_pair's_order": {"agree": 6, "disagree": 1, "too_close_to_tell": 3}}, "PBE0-D3(BJ) against ωB97M-V": {"on_each_member's_sign": {"agree": 5, "disagree": 0}, "on_each_pair's_order": {"agree": 8, "disagree": 0, "too_close_to_tell": 2}, "mean_difference": -0.276, "mean_absolute_difference_as_percent_of_the_mean_size": 10.8, "mean_absolute_difference_in_changes_between_members_as_percent_of_their_mean_size": 38.2}, "r²SCAN-D4 against ωB97M-V": {"on_each_member's_sign": {"agree": 5, "disagree": 0}, "on_each_pair's_order": {"agree": 9, "disagree": 0, "too_close_to_tell": 1}, "mean_difference": -0.288, "mean_absolute_difference_as_percent_of_the_mean_size": 11.3, "mean_absolute_difference_in_changes_between_members_as_percent_of_their_mean_size": 36.0}, "B2GP-PLYP-D3(BJ) against ωB97M-V": {"on_each_member's_sign": {"agree": 5, "disagree": 0}, "on_each_pair's_order": {"agree": 7, "disagree": 0, "too_close_to_tell": 3}, "mean_difference": -0.166, "mean_absolute_difference_as_percent_of_the_mean_size": 6.5, "mean_absolute_difference_in_changes_between_members_as_percent_of_their_mean_size": 55.1}, "CCSD(T) against ωB97M-V": {"on_each_member's_sign": {"agree": 4, "disagree": 0}, "on_each_pair's_order": {"agree": 5, "disagree": 0, "too_close_to_tell": 1}, "mean_difference": -0.02, "mean_absolute_difference_as_percent_of_the_mean_size": 1.8, "mean_absolute_difference_in_changes_between_members_as_percent_of_their_mean_size": 32.0}}}, {"quantity": "the peak of the total cross section for ionisation by electrons, in Å²", "methods_and_checks": ["The binary-encounter-Bethe (BEB) model, on PySCF's Hartree–Fock orbitals with its threshold moved to DFT's ionisation energy, or on G₀W₀'s levels from ωB97X-D3(BJ). Both have core potentials beyond Ne. On 1 measured peak cross section of a transition metal's compound, BEB on Hartree–Fock's levels is off by 0.30 Å² (2.0%), but that is too few to judge."], "members": [{"member": "Mo(NCMe)", "note": "Mo(NCMe) has 1 further Mo–C contact at a bonding distance (2.03 Å).", "BEB on Hartree–Fock's levels": 12.4, "BEB on G₀W₀'s levels": 14.7}, {"member": "MoCl(NCMe)", "note": "The quartet of MoCl(NCMe) lies too close to its sextet to be sure of its spin.", "BEB on Hartree–Fock's levels": 15.5, "BEB on G₀W₀'s levels": 18.0}, {"member": "MoCl2(NCMe)", "note": "MoCl2(NCMe) has 1 further Mo–C contact at a bonding distance (1.98 Å).", "BEB on Hartree–Fock's levels": 16.1, "BEB on G₀W₀'s levels": 18.7}, {"member": "MoCl3(NCMe)", "note": "MoCl3(NCMe) has 1 further Mo–C contact at a bonding distance (1.99 Å). The methods disagree on the spin of MoCl3(NCMe): the quartet is lower in ωB97M-V, by up to 0.03 eV. The relaxed MoCl3(NCMe) is taken as the doublet in every method.", "BEB on Hartree–Fock's levels": 19.0, "BEB on G₀W₀'s levels": 21.9}, {"member": "MoCl4(NCMe)", "BEB on Hartree–Fock's levels": 22.5, "BEB on G₀W₀'s levels": 26.1}], "agreement": {"BEB on G₀W₀'s levels against BEB on Hartree–Fock's levels": {"on_each_member's_sign": {"agree": 5, "disagree": 0}, "on_each_pair's_order": {"agree": 10, "disagree": 0}, "mean_difference": 2.78, "mean_absolute_difference_as_percent_of_the_mean_size": 16.3, "mean_absolute_difference_in_changes_between_members_as_percent_of_their_mean_size": 12.7}}}, {"quantity": "the mean static electronic polarisability, in Å³", "methods_and_checks": ["ωB97M-V without its VV10 term, in PySCF, with all electrons in x2c-TZVPPall and diffuse functions. The polarisability is the electronic part alone, from the dipole in small static fields. The check that follows covers only the members that are marked as within it. On 16 measured polarisabilities (of hydrides, halides, three metallocenes and OsO4), ωB97M-V is off by a mean of 0.31 Å³ (3.6%), which passes the limit of 6% that was set beforehand, as do its trends."], "members": [{"member": "Mo(NCMe)", "note": "Mo(NCMe) has 1 further Mo–C contact at a bonding distance (2.03 Å).", "ωB97M-V": 13.7}, {"member": "MoCl(NCMe)", "note": "The quartet of MoCl(NCMe) lies too close to its sextet to be sure of its spin.", "ωB97M-V": 15.7}, {"member": "MoCl2(NCMe)", "note": "MoCl2(NCMe) has 1 further Mo–C contact at a bonding distance (1.98 Å).", "ωB97M-V": 14.7}, {"member": "MoCl3(NCMe)", "note": "MoCl3(NCMe) has 1 further Mo–C contact at a bonding distance (1.99 Å). The methods disagree on the spin of MoCl3(NCMe): the quartet is lower in ωB97M-V, by up to 0.03 eV. The relaxed MoCl3(NCMe) is taken as the doublet in every method.", "ωB97M-V": 17.2}, {"member": "MoCl4(NCMe)", "ωB97M-V": 20.0}]}]}